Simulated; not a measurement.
{"formula": "Np2Ni2In", "space_group": "P4/mbm", "property": "altermagnetism and spin splitting", "method": {"name": "r²SCAN", "program": "dft", "known_error": "Its classing of a given order agreed with a second analysis for all 137 antiferromagnets in our tests, so it is as sure as the calculated order and structure."}, "notes": ["These values belong to the calculated collinear order, which may well not be the real one, and another order would have others.", "The values leave out spin–orbit coupling.", "The remaining notes are on the crystal's structure and ground state.", "A partly filled 5f shell has several states in r²SCAN, and a calculation can end in one that is up to 0.1 eV per atom above the lowest, with another gap and another ranking of the magnetic orders. In our tests, r²SCAN's volumes for metals with moments on uranium, plutonium or americium ran from 6% too small to 15% too large.", "The moments on neptunium are the spins alone, without the orbital moment, which opposes the spin and is usually as large or larger. The real moments on neptunium, and their order, may be quite different, and in many such metals they vanish.", "DFT can miss strong correlation in the 5f bands of neptunium, so the real states at the Fermi level may be quite different.", "r²SCAN can give a metal moments that are too large, or that the real one lacks, and can choose the wrong order."], "caution": "The crystal's structure or ground state is in some doubt; see the notes after the results.", "values": {"is_altermagnet": false, "largest_spin_moment_within_a_sphere_μB": 3.41}, "structure": {"cell": {"a": 7.393, "c": 3.646}, "sites": [["Np", "4g", 0.1728, 0.6728, 0], ["Ni", "4h", 0.3769, 0.8769, 0.5], ["In", "2b", 0, 0, 0.5]], "relaxed_in": "r²SCAN", "starting_structure": "a calculated one from the Materials Project"}, "ground_state": {"method": "r²SCAN", "program": "dft", "energy_above_hull_meV_per_atom": 23, "magnetic_order": "antiferromagnetic"}, "notes_on_the_results": {"notes": ["In the calculated order, spins are opposed in all of the Np–Np pairs at 3.61 Å and in all at 3.65 Å. The real crystal's pattern can be another.", "It isn't an altermagnet, since a translation takes one spin's atoms to the other's, which makes the two spins' bands the same at every k-point. Of the orders that were searched, the best altermagnet lies 119 meV per Np higher. That compares the best order of each sort on the structure and k-points of the search's rougher runs, and so leaves out what each gains by relaxing.", "The remaining notes are on the crystal's structure and ground state.", "In its magnetic order, a distortion shifts atoms by up to 0.02 Å, which is averaged out in the structure that is given.", "Spin–orbit coupling takes the ground state's density of states at the Fermi level from 1.06 to 0.81 per eV per atom. So large a change may come from a sharp peak, and is then unreliable."]}}